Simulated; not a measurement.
{"formula": "Li2AcInS4", "space_group": "I-42m", "property": "orbital make-up of the electronic states", "method": {"name": "r²SCAN, with Löwdin's projections of the states", "program": "our DFT code", "known_error": "In our tests on 61 crystals, our DFT code and VASP agreed within 0.05 eV on a centre and 1 point on a share nine times in ten, but another choice of orbitals often changes a share by 10 to 60% of itself, and typically moves a centre by 0.1 eV, or by 0.3 for an early metal's d and 0.7 for a metal's p."}, "notes": ["Our DFT code projects the states on free atoms' orbitals, made orthogonal by Löwdin's method, and our own script averages over energy, so counts and shares are approximate.", "A shell's centre is the mean energy of the middle 80% of its filled states, over all its element's atoms, and its marks are the means around their 10% and 90% points. Its count includes its share of the bonds, so a formally empty shell has one too.", "Energies are from the valence-band top, and states are counted down to −12 eV, or −17 for In 5s, In 5p, Ac 6d and S 3p. A shell may have gaps between its marks, so its centre is a mean and needn't be a level. Weight in a distant band can pull a mark far out, and the centre too.", "The shares of the highest filled and the lowest empty state are means over any states that are degenerate with them. Those within 0.3 eV can differ, since a flatter band nearby can outweigh that state.", "The rest of the states lies in shells that aren't named, such as most elements' outer s, or in no orbital, as between the atoms. Most metals' empty p shells aren't projected on, so their neighbours' counts and shares take in part of that weight.", "The d shell of Ac is wide enough to take in part of the neighbours' states, so its weight in the filled states can be too high.", "The f shell of Ac is empty in the free atom, so its count is mixed in from other states, and its weight in the filled states depends much on the projection.", "r²SCAN puts the empty f levels of Ac too low, so their share of the lowest empty states can be too high.", "These states are calculated without spin–orbit coupling, which would split In 5p.", "The remaining notes are on the crystal's structure and ground state.", "The gap in r²SCAN is typically 20 to 30% too narrow, by our tests."], "values": {"filled_shells": {"In 5s": {"electrons_per_atom": 0.9, "centre_eV": -6.11, "lower_mark_eV": -12.1, "upper_mark_eV": -3.5}, "In 5p": {"electrons_per_atom": 1.6, "centre_eV": null, "lower_mark_eV": null, "upper_mark_eV": -1.4}, "Ac 6d": {"electrons_per_atom": 1.7, "centre_eV": null, "lower_mark_eV": null, "upper_mark_eV": -1.1}, "Ac 5f": {"electrons_per_atom": 0.5, "centre_eV": -2.91, "lower_mark_eV": -11.2, "upper_mark_eV": -0.7}, "S 3p": {"electrons_per_atom": 4.9, "centre_eV": -1.78, "lower_mark_eV": -3.7, "upper_mark_eV": -0.6}}, "shares_within_0.3_eV_of_the_valence_band_top_percent": {"S 3p": 97, "In 5p": 1, "the rest": 2}, "shares_within_0.3_eV_of_the_conduction_band_bottom_percent": {"Ac 6d": 58, "S 3p": 13, "In 5s": 11, "Ac 5f": 3, "In 5p": 1, "the rest": 14}, "shares_of_the_highest_filled_state_percent": {"S 3p": 99, "the rest": 1}, "shares_of_the_lowest_empty_state_percent": {"Ac 6d": 60, "S 3p": 12, "In 5s": 11, "Ac 5f": 1, "the rest": 16}}, "structure": {"cell": {"a": 6.748, "c": 7.817}, "sites": [["Li", "4d", 0, 0.5, 0.25], ["In", "2a", 0, 0, 0], ["Ac", "2b", 0, 0, 0.5], ["S", "8i", 0.2117, 0.2117, 0.1793]], "relaxed_in": "r²SCAN", "starting_structure": "a calculated one from the Alexandria database"}, "ground_state": {"method": "r²SCAN", "program": "our DFT code", "energy_above_hull_meV_per_atom": 23, "magnetic_order": "none"}, "notes_on_the_results": {"notes": ["Part of In 5p lies far down, among the s bands, which pull its lower mark down to −12.2 eV, and can pull its centre too, which comes out at −5.47 eV, so neither is given as a value.", "Part of Ac 6d lies far down, among the s bands, which pull its lower mark down to −11.5 eV, and can pull its centre too, which comes out at −3.69 eV, so neither is given as a value."]}, "run_times": {"this_property": ["Our DFT code, r²SCAN single point with density of states (8 atoms, 6×6×6 k-mesh, 12×12×12 k-mesh for the density of states): 26 s on 16 vCPUs (Intel Xeon)."]}}